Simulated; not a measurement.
{"film": "amorphous In–Ga–Zn oxide (In:Ga:Zn = 1:4:1)", "defect": "one H in an oxygen vacancy", "series": "Single H atoms in oxygen vacancies in amorphous In–Ga–Zn oxide (In:Ga:Zn = 1:4:1), from site to site", "method": "Plane-wave PAW DFT in our DFT code, at the one k-point (¼, ¼, ¼) and at the film's own fixed lattice. r²SCAN found the structures, with the middle of a smooth cutoff at 330 eV in the searches and then at 540 eV. HSE06, DD-PBE0 and HISS are single points at those structures, at 510 eV. DD-PBE0 has 1/ε∞ = 0.294 of exact exchange, by the film's calculated ε∞, and HISS is a double range-separated hybrid. An even number of electrons was relaxed without spin, and then tested for a lower magnetic state in r²SCAN, but in the hybrids only at saddles with a narrow gap. \"HSE06, relaxed\" is no single point, but has each structure converged again in HSE06. At each charge DFT relaxed starting structures about the site, and for a full shell that stayed there a learned potential proposed more. The lowest form at the site was taken, which needn't be the lowest in the cell. Where hops were searched, it then settled, step by step, into any lower minimum that it reaches with its electrons kept, either over less than 0.2 eV or, if that minimum is no hop away, by a way no higher than its lowest hop. Values are for the settled form unless they say otherwise. Only forms with the H on metal were searched, and a hydroxyl beside trapped electrons may lie lower. Further electrons count as the defect's if a metal within 4.2 Å of the H has a good share of them, so their trap may be a new bond beside it. Some starts at −1 moved metals or an O by 1 to 3 Å to make room for one, and how fast such a form arises is unknown. The learned potential followed up only the first round of those starts, and only where that gave a new or lower form. A formation energy has the Fermi level at the conduction edge, counts O from ½O₂ and H from ½H₂ at rest, and has Kumagai and Oba's correction for a charge's images. A level (q/q′) is the Fermi level at which those charges tie. Levels are counted from the same method's conduction edge in the perfect cell, with its atoms at rest, so a negative one is in the gap and a positive one in the band. That edge is at Γ, from a 2×2×2 mesh. Electrons that spread over more than a quarter of the atoms are the band's, and give no value. Atoms' shares and charges, lengths and harmonic wavenumbers are r²SCAN's. A free energy adds the ideal gas and three modes for each atom that comes or goes, and no other change in the film's vibrations or edges. To see whether the glass itself had relaxed, each full shell's form was undone, with any missing O put back in the best of up to 25 holes. A form one hop away wasn't, and may include such a gain. It's the end of one of the lowest few hops, and others may end lower. In, Ga and Zn count as bonded to O within 2.65, 2.35 and 2.5 Å, and to H within 2.45, 2.2 and 2.25. A bond to O is broken or made if it passes that by 0.15 Å on both sides. Coordinates are in Å from the O, the vacant site, the H or the middle of two H.", "film's_making": "The film is modelled by 8 cubic, periodic and stoichiometric cells of 174 atoms, with no surface and no hydrogen of their own. A learned potential cooled each from a melt, at 10 K/ps from 1,900 to 700 K, at no pressure. r²SCAN relaxed the cells to zero pressure, though a cube keeps a shear stress of about 1 GPa, and aged them: it put a vacancy (neutral, and +2) or a proton at each O, or a hydride beside each metal atom, relaxed, undid that and relaxed again, and kept any form that was over 0.04 eV lower with no O–O or metal–metal bond. A wider search can still find lower ones. A sputtered or ALD film isn't made so, and its structure may differ.", "known_errors": "At 34 sites r²SCAN's search was repeated with twice the effort and another seed. Of their 60 forms, 49 kept their energy within 0.05 eV. Seven came out lower, by up to 0.4 eV (about 30% of r²SCAN's gap), and four higher, by up to 0.75. Forms in five compositions were relaxed again in cells eight times as large, in r²SCAN at the lower cutoff and with no new search. Some bare vacancies then gave their electrons to the band, and fell by 0.4 to 1.5 eV (30% of r²SCAN's gap or more), so the small cell can hold forms that a film wouldn't. They were all three neutral ones whose filled level lay within 0.3 eV of the conduction edge, three of 13 from there to 0.7, and seven of nine at +1 within 0.6, but none of 13 deeper forms. With electrons kept at the defect, 39 levels moved by 0.05 eV (root mean square; 4% of that gap), and 81 formation energies by 0.06, but 20 others, in which more than five atoms move over 0.5 Å, by 0.18 (15%). At the same structures, 16 r²SCAN levels differed in VASP by 0.04 eV, and 40 formation energies by 0.07 (root mean squares; 3 and 5% of the gap). From each method's conduction edge, 29 levels lay on average 0.57 eV higher in r²SCAN than in the RPA with G₀W₀'s edge, and 0.40 higher in HSE06 (19 and 14% of G₀W₀'s gap). DD-PBE0's and HISS's differed from the RPA's by 2 and 5% of it (root mean squares), though their gaps are 17% wider. Those tests were made before starts that rearrange the film were added at −1. With about twice the starts, that form's energy then stayed within 0.05 eV at 11 of 16 sites, fell at two, by up to 0.7 eV (about half of r²SCAN's gap), and rose at three, by up to 0.5. In cells eight times as large, 20 forms with two electrons trapped beside one H were relaxed again too. Five of the nine whose filled level lay over r²SCAN's conduction edge or within 0.3 eV of it gave them to the band, but none of 11 deeper ones. With their electrons kept, their levels moved by 0.05 eV (root mean square; 3% of r²SCAN's gap). ", "lab_check": "We found no measured thermodynamic level or formation energy of this defect in an amorphous film, so those and their trends with composition are unchecked. In crystalline ZnO, r²SCAN makes H on an O site a shallow donor, as is observed. Five of hydrogen's harmonic wavenumbers in crystalline ZnO and In₂O₃ were 5.3% from measured ones in r²SCAN (root mean square, with the stretches' anharmonicity taken out), which just misses our bar of 5%. This defect's two were 8% low and 5% high. HSE06's gap of amorphous InGaZnO₄ is 21% under measured ones, and DD-PBE0's and HISS's are 8 to 9% over.", "cell": {"atoms": "In12 Ga48 Zn12 O102", "side_Å": 12.82, "film's_density_g/cm³": 5.53}, "site": "cell 2, site 112 (Ga3), an O that was chosen at random, apart from its cell's others", "that_O_in_the_perfect_film": {"its_metals_(and_how_many_O_each_has)": "Ga at 1.83 Å (4 O), Ga at 1.87 Å (5 O), Ga at 1.97 Å (6 O)", "Bader_charge_e": -1.33, "electron's_potential_energy_over_the_mean_at_O_eV": -0.14, "atoms_within_3.5_Å_xyz": "O 0.00 0.00 0.00; Ga -0.64 -0.57 1.62; Ga 0.95 1.41 -0.78; Ga -1.20 -0.74 -1.38; O -0.76 0.92 -2.22; O -1.58 -2.04 -0.06; O 2.46 0.95 0.36; O 0.31 0.66 2.79; O 0.37 3.00 0.04; O 0.12 -2.03 -2.25; O -2.44 -0.28 1.84; Ga 2.96 -0.92 0.18; Zn -0.20 2.43 1.95; O -3.07 0.12 -0.71; O 2.66 -1.12 -1.62; O -0.40 -2.20 2.47; O 1.74 1.76 -2.43; Zn 2.35 0.93 2.38"}, "cell's_gap_eV": {"r²SCAN": 1.83, "HSE06": 2.99, "DD-PBE0": 4.13, "HISS": 3.94, "HSE06, relaxed": 3.02}, "calculated_static_permittivity_in_the_correction": 11.9, "charges": [{"charge": "+1", "starting_structures": "25", "hydrogen_is": "H on metal", "hydrogen": [{"nearest_O_Å": 2.403, "its_metals": "Ga at 1.60 Å (4 O), Ga at 2.09 Å (4 O)", "Bader_charge_e": -0.46}], "from_the_chosen_site_Å": 0.35, "film's_change": {"furthest_move": "O by 0.35 Å", "bonds_made": "1 Zn–O"}, "atoms_within_3.5_Å_xyz": "H 0.00 0.00 0.00; Ga -0.72 -0.64 1.27; Ga 0.85 1.46 -1.23; O 2.24 0.86 -0.07; Ga -1.35 -0.89 -1.87; O -0.75 0.83 -2.24; O -1.53 -1.98 -0.39; O 0.24 0.60 2.48; Zn -0.30 2.38 1.66; O -2.52 -0.31 1.49; O 0.27 2.95 -0.29; Ga 2.88 -1.00 -0.21; Zn 2.25 0.88 2.01; O -0.49 -2.24 2.18; O 2.45 -1.13 1.89; O -3.17 0.07 -1.04; O 0.04 -2.11 -2.59; O 2.54 -1.17 -2.01; O -2.18 2.45 1.14", "H's_wavenumbers_cm⁻¹": [1729, 923, 562], "formation_energy_eV": {"r²SCAN": 3.76, "HSE06": 3.84, "DD-PBE0": 4.36, "HISS": 4.5, "HSE06, relaxed": 3.87}, "of_which_the_images'_correction_in_r²SCAN_eV": 0.11, "to_add_for_a_free_energy_eV": {"for its H, against 0.05 bar of H₂": {"100 °C": 0.31, "250 °C": 0.43}, "note": "Those two gases can't be in equilibrium together. In H₂, water sets a far lower potential for O, which wasn't calculated."}}, {"charge": "0", "starting_structures": "11, of which 5 gave electrons to the conduction band and 1 trapped their charge elsewhere in the film", "hydrogen_is": "H on metal", "hydrogen": [{"nearest_O_Å": 2.437, "its_metals": "Ga at 1.74 Å (4 O), Ga at 1.81 Å (4 O)", "Bader_charge_e": -0.48}], "trapped_electrons": {"of_the_highest_filled_level": "In with 3 O has 25% (and gains 0.46 e), Ga with 3 O has 12% (and gains 0.28 e)", "closest_of_those_metals": "In–Ga at 2.83 Å, against 4.68 in the perfect film"}, "from_the_chosen_site_Å": 0.72, "film's_change": {"furthest_move": "In by 2.32 Å", "move_over_0.5_Å": "1 In, 8 O and 3 Ga", "bonds_broken": "5 In–O, 3 Ga–O and 1 Zn–O", "bonds_made": "2 In–O, 3 Ga–O and 1 Zn–O"}, "trapped_electrons'_Kohn–Sham_level_eV": {"r²SCAN": -0.9, "HSE06": -1.59, "DD-PBE0": -2.62, "HISS": -2.27}, "formation_energy_eV": {"r²SCAN": 5.36, "HSE06": 5.29, "DD-PBE0": 5.39, "HISS": 5.78}}, {"charge": "−1", "starting_structures": "70, of which 31 gave electrons to the conduction band, 5 trapped their charge elsewhere in the film and 1 went to another place or bonding", "hydrogen_is": "H on metal", "hydrogen": [{"nearest_O_Å": 2.425, "its_metals": "Ga at 1.67 Å (4 O), Ga at 1.90 Å (4 O)", "Bader_charge_e": -0.48}], "trapped_electrons": {"of_the_highest_filled_level": "In with 4 O has 22% (and gains 0.77 e), Ga with 3 O has 14% (and gains 0.46 e)", "closest_of_those_metals": "In–Ga at 2.59 Å, against 4.68 in the perfect film"}, "from_the_chosen_site_Å": 0.68, "film's_change": {"furthest_move": "In by 2.28 Å", "move_over_0.5_Å": "1 In, 8 O and 2 Ga", "bonds_broken": "5 In–O, 3 Ga–O and 1 Zn–O", "bonds_made": "1 In–O, 3 Ga–O and 1 Zn–O"}, "atoms_within_3.5_Å_xyz": "H 0.00 0.00 0.00; Ga -0.56 -1.05 1.18; Ga 0.98 1.05 -1.24; Zn -0.02 1.88 1.49; O -0.63 0.38 -2.31; O 0.48 0.12 2.39; O 2.43 0.35 -0.09; O -0.92 -2.30 -0.41; O 0.53 2.59 -0.31; Ga -1.16 -1.41 -1.98; O -1.98 1.83 1.00; O -2.34 -0.90 1.55; O -2.99 -0.55 -1.04; Zn 2.52 0.13 2.01; Ga 2.91 -1.44 -0.58; In 1.07 -3.21 -0.12; Ga -3.15 1.24 -0.25; O -0.19 -2.78 2.02", "H's_wavenumbers_cm⁻¹": [1549, 985, 693], "trapped_electrons'_Kohn–Sham_level_eV": {"r²SCAN": -0.97, "HSE06": -1.71, "DD-PBE0": -2.74, "HISS": -2.37, "HSE06, relaxed": -1.76}, "formation_energy_eV": {"r²SCAN": 4.77, "HSE06": 4.34, "DD-PBE0": 3.96, "HISS": 4.39, "HSE06, relaxed": 4.3}, "of_which_the_images'_correction_in_r²SCAN_eV": 0.11, "to_add_for_a_free_energy_eV": {"note": "Those two gases can't be in equilibrium together. In H₂, water sets a far lower potential for O, which wasn't calculated."}}], "level_(+1/−1)_from_the_conduction_edge_eV": {"r²SCAN": 0.5, "HSE06": 0.25, "DD-PBE0": -0.2, "HISS": -0.05, "HSE06, relaxed": 0.22}, "stable_charge_at_the_conduction_edge,_before_any_hop": {"r²SCAN": "+1", "HSE06": "+1", "DD-PBE0": "−1", "HISS": "−1", "HSE06, relaxed": "+1"}, "those_methods_agree_on_it": false, "formation_energy_of_this_site's_vacancy_with_no_H,_before_any_settling_elsewhere,_by_charge_eV": {"+2": {"r²SCAN": 4.69, "HSE06": 4.93, "DD-PBE0": 5.96, "HISS": 6.08, "HSE06, relaxed": 4.99}, "0": {"r²SCAN": 4.41, "HSE06": 4.24, "DD-PBE0": 4.35, "HISS": 4.76, "HSE06, relaxed": 4.24}}, "energy_of_filling_it_from_H₂,_for_each_H,_with_electrons_at_the_conduction_edge_eV": {"from charge 0 to +1": {"r²SCAN": -0.65, "HSE06": -0.4, "DD-PBE0": 0.01, "HISS": -0.26, "HSE06, relaxed": -0.37}, "from charge +2 to +1": {"r²SCAN": -0.92, "HSE06": -1.09, "DD-PBE0": -1.6, "HISS": -1.58, "HSE06, relaxed": -1.13}}, "notes": ["At charge 0, in relaxed HSE06, the highest filled level lies over the conduction edge or within 0.6 eV of it, so in a larger cell the band may take its electrons.", "At charge 0, relaxing in HSE06 led to another structure, with a move of 0.8 Å, so that has no value.", "At charge −1, the film doesn't go back once the defect is undone, but in r²SCAN stays 1.48 eV over where it began."], "note_on_the_runs": "A run of rough relaxations has up to four, with the time of all and the steps of the longest.", "run_times": ["rough r²SCAN relaxations of a search, in our DFT code, 13 runs (174 atoms): 43 to 328 s each on 8 vCPUs (AMD EPYC).", "relaxations with a learned potential, and not DFT, 2 runs (174 atoms): 3 to 7 s each on one shared H100.", "rough r²SCAN relaxations of a search, in our DFT code, 34 runs (174 atoms): 151 to 1,491 s each on 4 vCPUs (AMD EPYC, Intel Xeon).", "r²SCAN relaxation and single point, in our DFT code, 5 runs (174 atoms): 147 to 401 s each on 8 vCPUs (AMD EPYC, Intel Xeon).", "single points in HSE06, DD-PBE0, HISS, with the search for lower states, in our DFT code, 4 runs (174 atoms): 41 to 151 s each on one H100.", "HSE06 relaxation and single point, in our DFT code, 4 runs (174 atoms): 23 to 67 s each on one H100.", "r²SCAN force constants by finite differences, in our DFT code, 3 runs (174 atoms): 279 to 752 s each on 8 vCPUs (Intel Xeon).", "the molecule O₂ in each method, in our DFT code (2 atoms): 68 s on one H200.", "the molecule H₂ in each method, in our DFT code (2 atoms): 68 s on one H200.", "single points in r²SCAN, HSE06, DD-PBE0, HISS, with the search for lower states, in our DFT code (174 atoms): 160 s on one H100.", "single points in HSE06, with the search for lower states, in our DFT code (174 atoms): 41 s on one H100."]}